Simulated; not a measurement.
{"film": "RuSi", "face": "CsCl-type RuSi(110)", "precursor": "Ru3(CO)12", "co_reactants": ["SiCl4", "H2"], "about": "A calculated cycle of thermal atomic layer deposition (ALD), in growth on one face of the film itself, so it says nothing of nucleation on another material. Its values are calculated, and use a measurement only where they say so. The precursor and the process may never have been tried, and volatility wasn't calculated. * marks an adsorbed species, (g) a gas and (s) a solid. Formulas show which atoms are joined, and no multiple bonds.", "caveat": "In rev-vdW-DF2's tests of this slab with Cl, CO and an adatom, a finer k-mesh than the energies' moved an energy of adsorption by up to 0.03 eV (1.5%), a wider cell (where the site was the same) by 0.02 eV (1.1%), and more held layers by 0.04 eV (2.2%), where the percentages are of those energies' mean size. The film is taken to be this form of the crystal, though it may grow in another, or be amorphous.", "series": ["Thermal ALD on CsCl-type RuSi(110) with SiCl4 and then H2, in which the metal's precursor changes", "Thermal ALD on CsCl-type RuSi(110) from Ru3(CO)12, in which the co-reactant changes", "Thermal ALD from Ru3(CO)12 and SiCl4 and then H2, in which the film or its face changes"], "conditions": "Ru3(CO)12 at 10 Pa for 2 s, then SiCl4 at 100 Pa for 10 s, then H2 at 100 Pa for 10 s, each followed by 5 s in vacuum. Single Ru(CO)4 units are in equilibrium with larger molecules, which are taken to land as such units with no barrier.", "method": {"slab": "The slab was cut from the crystal at rev-vdW-DF2's lattice (a = 2.931 Å), and is 6.3 Å thick, with its lowest 50% of atoms held and Ru and Si outermost. In rev-vdW-DF2 it had the lowest surface energy of 8 endings of 5 low-index faces that aren't polar, each in its smallest cell, at chemical potentials midway between those of the film's equilibria with its two neighbouring solids.", "dft": "Plane-wave PAW DFT in our DFT code. Each adsorbed fragment and each step was calculated alone on a slab about 11 to 14 Å wide. Learned potentials proposed poses and paths, and rev-vdW-DF2 gave the structures and the adsorbates' harmonic vibrations. r²SCAN+rVV10, optB88-vdW and RPBE are single points on those. optB88-vdW is close kin to rev-vdW-DF2, so their agreement shows little. RPBE has no dispersion, and can leave a molecule unbound on those structures, which acts as a false barrier to its landing, so its kinetics means little for bulky precursors.", "network": "The steps were listed by rule: the loss of each ligand, the scissions of small fragments, chosen transfers of H and of ligands, and the ways to volatile products. A step outside that list may be faster. A metal complex or silane that any of our cycles doses is taken only in the pose in which it lands, even where a step makes it on the face. Some have a form that is lower by 0.2 to about 2 eV, so such a step can be far too slow. No step here joins C* to C2*, which can matter. ", "rates": "Harmonic transition-state theory, on the adsorbates' own modes less a saddle's lowest, with those under 50 cm⁻¹ raised to that, and ideal gases with their full entropy. There's no tunnelling, and equivalent paths count once. Diffusion and a molecule's landing in its adsorbed state are assumed to have no barrier. An atom joins or leaves a solid, with no barrier, as a bare adatom. On a flat face a lone one usually lies well above the solid, so the last ligand may leave more easily at a real step or island. A metal atom can also do so with one of the face's O, as at a kink, and in a further run with one halogen. Either can give etching, which may or may not be real. Where DFT's layers of a compound film's own elements, or of Al or Zn, gather into islands, atoms also pass straight between those and the solids, which can speed etching as well as growth, though a step's values are a lone adatom's. Other atoms first have to leave theirs.", "simulation": "Our own mean-field rate equations, with 15 sites a nm² and nothing fitted to measurements, ran from the clean face for up to 100 cycles. Residues can go on building up for thousands, so even a growth that isn't marked as still changing may later fall, or stop. By-products never return, one with a metal, Si or B but no C or H leaves no faster than its vapour pressure in that functional allows (where it isn't also a reactant, and the calculated solids and 100 Pa of O2 can make it up; RPBE's is often many powers of ten above the others', and can give false etching), and the face keeps its structure. In a cycle, residues stay on top and block the face, and a solid that their chemical potentials favour is only noted. The precursor was also run by itself, on the steps that all its cycles on this face share, and once more with its metal's carbides, nitrides, oxides and phosphides free to grow and one atomic layer of the film within reach. Any carbon of its own can also become graphite, with no barrier, in a third such run, and in no other. In those three its own O, and its N except on a nitride, are crowded as its other fragments are. No other solid has a surface of its own, so the model can miss the growth of an oxide that ends a real window. The cycles ended sooner only where they repeated exactly, or were very slow to integrate. Any others are marked as still changing if their deposit varied by over 5% plus 0.005 atoms a nm² in the last 30, unless they swing. A swing's mean can depend on the time steps. The metal and each calculated compound of the film's two elements can grow, with no barrier to nucleation or to mixing, though a bare metal atom reaches a compound only through its pure solid, and one atomic layer of the earlier film can react in each cycle, or in the whole of a reactant's run by itself. Many windows rest on that depth. Si or B that nothing takes up stays adsorbed, so its dose limits itself by assumption. Bare foreign adatoms that are under 1e-20 a site name no solid, unless the face also holds islands of them, or bare carbon chains. A gas whose solids weren't calculated is assumed to have another halide's vapour pressure: RuCl3 takes RuI3's. In rev-vdW-DF2 at 300 °C, 37 pairs of one metal's like chlorides, bromides and iodides, of which at least one was under 100 Pa, differed by a mean 0.8 powers of ten (6% of the free energy of vaporisation), and Mo's and Rh's fluorides by up to 4.", "crowding": "A fragment's binding weakens as in DFT's layers of it, or of one with the same two or more atoms other than H, and steeply beyond the densest, which a small cell can make too sharp for a large ligand. Any other, and NH3, is raised by the layer's spreading pressure times its van der Waals footprint, and if it's volatile by at most its binding. Any attraction in DFT's layers is left out, unless single atoms gather into islands. A gas with a calculated vapour pressure counts as volatile above 1e-4 Pa, a sharp switch that can itself start or stop the growth. Only this cycle's own layers lend their curves, so another cycle on this face may crowd the same fragment differently. A molecule that may lie on top of the layer takes almost no room, so one that evaporates slowly can pile up past a layer. A metal complex's saddle is raised as its reactants are, and any other by the mean of its two sides. There are no hydrogen bonds between unlike species, so NH3 and H2O are hindered too much. In 5678 of our rev-vdW-DF2 calculations of a fragment or a saddle in a layer of another, made after this rule was chosen, the mean rise was 0.52 eV, and 0.80 eV by this rule, whose mean error was 0.50 eV (77% of the rises' mean size). 40% of those layers were of O, CO, Cl or F, and 75% on pure metals. A full layer can jam, since a step's products need their whole size in it, which can give a false lack of growth. Growth can be very sensitive to those sizes: making one residue 7% smaller cut one cycle's a hundredfold, and giving fragments that differ only in H their own sizes, in place of one, moved some onsets by over 200 K, in several functionals alike. The model also assumes that H crowds only H, that bare metal atoms crowd only each other, that a co-reactant's own O, N, halogen, Si, B, Al or Zn species crowd only each other (but for O beside a halide or oxide precursor), and that all the rest crowd each other. In DFT's layers those groups do crowd each other. The assumption stands in for a real layer's defects and for reactions on top of it, so the groups' amounts can add up to more than a real face holds. One further run has a single group."}, "checks_against_measurements": ["This model missed our pass mark against published processes (70% of each outcome right, and temperatures within 50 K, better than guessing their median and 75% in order). So did an earlier version, whose cases guided its changes. It ran at its own doses, on flat faces, and is fitted to no case, but wasn't built blind to any. Growth counted, self-limited or not, at any temperature that the paper tried, unless one foreign solid stayed favoured. The figures are rev-vdW-DF2's. Its new cases are too few for a pass. Of 6 processes that grew the metal, it grew it in 3, but all of those are just old cases with one more dose. In 6 that grew an oxide or a nitride, it grew no metal, but nothing else either. For 7 precursors, its temperatures of decomposition were a mean 219 K from the published ones (42% of the absolute temperature; +162 K with its sign), or 120 K (23%; +40 K) if their carbon can become graphite, against 85 K for guessing their median. Many of the published ones are only upper bounds, and one is disputed. On the old cases, which are no test of the changes, it grew the metal in 19 of the 24 that did (RPBE in 4, and rev-vdW-DF2 in 2 if every adsorbate crowds every other), and wrongly in 3 of the 11 that didn't. It was off by 78 K (16%; +58 K) in 18 lowest reported temperatures of growth, against 47 K for guessing, and by 267 K (50%; +255 K) in 8 of decomposition, or 126 K (24%; +37 K) with graphite, against 86 K. Temperatures outside 50 to 650 °C count as those ends, and without graphite 9 of the 15 precursors didn't decompose below 650 °C. Most of the processes that grew the metal burn the ligands of Ru, Rh or Ir, and none confirms the model's growth from a chloride, or of a silicide or an aluminide.", "Against the tabulated enthalpies of 26 whole reactions of 12 precursors (halides, carbonyls and RuO₄), for each molecule of precursor, the mean absolute error was 1.57 eV (47% of the mean size) in rev-vdW-DF2, 1.59 (47%) in r²SCAN+rVV10, 1.94 (57%) in optB88-vdW and 1.76 (52%) in RPBE. Every one was too far uphill in every method, so the methods' spread doesn't show this error. VASP repeated three of them in all but RPBE, and was a further 0.05 to 0.36 eV uphill (2% to 13% of the error). In rev-vdW-DF2, 93 differences between them of over 0.3 eV (5.1 on average) were 15% off, and 95% had the right sign. So rev-vdW-DF2 missed our pass mark (0.5 eV and 15%). For 3 that burn two precursors' ligands, the mean absolute error was 5.53 eV (8.9% of the mean size) in rev-vdW-DF2, 4.46 (7.1%) in r²SCAN+rVV10, 5.67 (9.1%) in optB88-vdW and 4.88 (7.8%) in RPBE. So rev-vdW-DF2 missed our pass mark (the same).", "Against 15 barriers of small molecules on Ru, Rh, Ir and NiAl, derived from measurements (three are those of functionals that match molecular beams, one of them RPBE), the mean absolute error was 0.41 eV (46% of the mean size) in rev-vdW-DF2, 0.50 (55%) in r²SCAN+rVV10, 0.35 (39%) in optB88-vdW and 0.16 (18%) in RPBE. On average rev-vdW-DF2 put the 7 from the gas 0.56 eV (77%) too low, the 5 splittings on the surface 0.29 eV (31%) too low and the 3 recombinations 0.28 eV (22%) too high. In rev-vdW-DF2, 29 differences between them of over 0.2 eV (0.87 on average) were 58% off, and 86% had the right sign. So rev-vdW-DF2 missed our pass mark (0.2 eV and 25%, with differences under 50% off and 85% right in sign). RPBE met it. Trends between faces are barely tested. No measured case had a halogen, a precursor or a large ligand, or was on Mo or a silicide.", "Against 9 binding energies of H, O and small molecules on Ru, Rh and Ir, derived from measurements, the mean absolute error was 0.33 eV (29% of the mean size) in rev-vdW-DF2, 0.49 (43%) in r²SCAN+rVV10, 0.33 (29%) in optB88-vdW and 0.29 (25%) in RPBE. In rev-vdW-DF2, all of them were too strong. RPBE's error is mostly that of NH₃ and two alkanes, which it binds too weakly or not at all. In rev-vdW-DF2, 7 differences between them of over 0.2 eV (0.61 on average) were 25% off, and 100% had the right sign. So rev-vdW-DF2 missed our pass mark (0.2 eV and 25%, with differences under 50% off and 85% right in sign). Trends between faces are barely tested. No measured case had a halogen, a precursor or a large ligand, or was on Mo or a compound."], "this_network": {"fragments": 58, "steps": {"with a saddle": 80, "with no saddle on their lowest proposed path": 2, "with an estimated top": 2, "dropped, since a fragment of theirs falls apart by itself": 1}, "layers": 16}, "how_steps_are_given": "Each functional's list is the reaction energy and the barrier (electronic, in eV), and log10 of the rate constant per second at 200, 300 and 400 °C. All are for the bare face, and count from reactants that lie apart, so crowding changes them. A rate is the constant times each reactant's coverage, and a landing's is for one site at its dose's pressure. The bonds and the prefactor are rev-vdW-DF2's, and the prefactor goes with the electronic barrier at 300 °C. The lists of fastest steps rank only scissions, chosen transfers and desorption, and not additions or most other reverse steps, which may be faster.", "cycle": {"simulation": "rev-vdW-DF2's at 100 °C", "outcome": "unlimited growth, off the film's composition, with solid SiO2 favoured", "its last cycle's balance for each Ru atom, to two figures, without traces but with side reactions, which an endless supply of gas can make huge": "0.33 Ru3(CO)12(g) + 0.23 SiCl4(g) + 0.46 H2(g) → 0.038 Ru4Si3(s) + 0.11 RuSi(s) + 0.73 Ru(s) + 4 CO(g) + 0.92 HCl(g)", "route": "One closed route along that cycle's net flows, for one unit of Ru. Others run beside it, so its net reaction needn't be the balance. On balance this route takes up no SiCl4 and H2.", "net": {"reaction": "1/3 Ru3(CO)12(g) → Ru(s) + 4 CO(g)", "electronic energy, and free energy at 200, 300 and 400 °C with each gas at 1 bar, in eV": {"rev-vdW-DF2": [3.2, 0.4, -0.13, -0.66], "r²SCAN+rVV10": [3.44, 0.64, 0.11, -0.41], "optB88-vdW": [3.18, 0.38, -0.15, -0.68], "RPBE": [2.75, -0.05, -0.58, -1.11]}, "agreement": "The functionals disagree on the sign at 300 °C, where they differ by up to 0.69 eV, or 285% of its mean size.", "by_other_methods": {"about": "Enthalpy at 298 K, partly from measurement. The gases and the solid's free atoms are in each method, in Gaussians, with rev-vdW-DF2's vibrations. The atoms condense by their elements' measured enthalpies of sublimation (CRC Handbook, 2000), and a compound forms from its elements in rev-vdW-DF2. It has no spin–orbit coupling, whose lowering of a heavy atom would put deposition further downhill. No rate or simulation uses it. Against the tabulated enthalpies of 12 reductions of gaseous halides and oxides by H₂, the mean absolute error was 0.46 eV (20% of the mean size) in ωB97M-V, 0.55 (23%) in ωB97M(2) and 0.35 (15%) in CCSD(T). So ωB97M-V missed our pass mark (0.5 eV and 15%). On the 26 reactions by which the slabs' methods were checked, the mean absolute error was 0.72 eV (21% of the mean size) in ωB97M-V, 0.85 (25%) in ωB97M(2) and 0.32 (9.4%) in CCSD(T). On the 3 that burn ligands, the mean absolute error was 1.68 eV (2.7% of the mean size) in ωB97M-V, 1.68 (2.7%) in ωB97M(2) and 0.32 (2.1%) in CCSD(T) (on the 1 that gave a value). No scored case had Rh or Ir.", "enthalpy_at_25_°C_eV": {"ωB97M-V": 1.38, "ωB97M(2)": 2.49}}}, "doses": [{"dose": "Ru3(CO)12", "sum": "1/3 Ru3(CO)12(g) → Ru(s) + 4 CO(g)", "steps": [{"step": "Ru3(CO)12(g) → 3 Ru(CO)4*", "times": "1/3", "rev-vdW-DF2": [-6.36, 0.0, 3.5, 3.4, 1.7], "r²SCAN+rVV10": [-6.92, 0.0, 3.5, 3.5, 3.3], "optB88-vdW": [-6.05, 0.0, 3.5, 3.4, 1.8], "RPBE": [-3.38, 0.0, -3.2, -6.9, -9.4]}, {"step": "Ru(CO)4* → Ru(CO)3* + CO*, with no saddle by assumption", "note": "Many starts of Ru(CO)4* fell apart as they relaxed on the learned potential PET-MAD, so the simulation lets it split and rejoin with no saddle, beside any path that has one. DFT didn't test that.", "reaction_energy_eV": {"rev-vdW-DF2": -0.4, "r²SCAN+rVV10": -0.4, "optB88-vdW": -0.38, "RPBE": -0.4}}, {"step": "Ru(CO)3* → Ru(CO)2* + CO*", "rev-vdW-DF2": [-0.2, 0.63, 5.8, 7.0, 7.9], "r²SCAN+rVV10": [-0.27, 0.64, 5.7, 6.9, 7.8], "optB88-vdW": [-0.19, 0.58, 6.4, 7.5, 8.3], "RPBE": [-0.26, 0.46, 7.6, 8.5, 9.2], "bonds_at_the_saddle": "Ru–C 2.52 Å", "log10_prefactor": 12.6}, {"step": "Ru(CO)2* → Ru(CO)* + CO*", "rev-vdW-DF2": [0.44, 0.69, 5.6, 6.9, 7.8], "r²SCAN+rVV10": [0.44, 0.71, 5.4, 6.7, 7.6], "optB88-vdW": [0.41, 0.7, 5.5, 6.8, 7.7], "RPBE": [0.29, 0.77, 4.8, 6.2, 7.2], "bonds_at_the_saddle": "Ru–C 2.29 Å", "log10_prefactor": 13.0}, {"step": "Ru(CO)* → Ru* + CO*", "rev-vdW-DF2": [0.25, 0.47, 7.4, 8.2, 8.8], "r²SCAN+rVV10": [0.13, 0.52, 6.9, 7.8, 8.5], "optB88-vdW": [0.26, 0.52, 6.9, 7.8, 8.5], "RPBE": [0.28, 0.7, 5.0, 6.3, 7.1], "bonds_at_the_saddle": "Ru–C 2.37 Å", "log10_prefactor": 12.4}, {"step": "CO* → CO(g)", "times": "4", "rev-vdW-DF2": [1.77, 1.77, -2.3, 0.8, 3.0], "r²SCAN+rVV10": [1.87, 1.87, -3.4, -0.1, 2.2], "optB88-vdW": [1.72, 1.72, -1.7, 1.3, 3.4], "RPBE": [1.4, 1.4, 1.7, 4.1, 5.7], "log10_prefactor": 16.4}, {"step": "Ru* → Ru(s)", "reaction_energy_eV": {"rev-vdW-DF2": -1.86, "r²SCAN+rVV10": -1.65, "optB88-vdW": -1.77, "RPBE": -1.63}}]}]}, "competing_reactions": {"fastest_steps_of_each_reactant_and_ligand": {"Ru(CO)4*": [{"step": "Ru(CO)4* → Ru(CO)3* + CO*, with no saddle by assumption", "values": "as above"}, {"step": "Ru(CO)4* → Ru(CO)3* + CO*", "note": "Its lowest proposed path had no saddle. Any further barrier is the height of a pose on that path over the lowest one.", "rev-vdW-DF2": [-0.4, 0.32, 9.9, 10.6, 11.0], "r²SCAN+rVV10": [-0.4, 0.38, 9.2, 10.0, 10.6], "optB88-vdW": [-0.38, 0.3, 10.1, 10.7, 11.2], "RPBE": [-0.4, 0.29, 10.2, 10.8, 11.2], "log10_prefactor": 13.4}, {"step": "Ru(CO)4* → Ru(CO)4(g)", "rev-vdW-DF2": [3.34, 3.34, -16.8, -10.8, -6.5], "r²SCAN+rVV10": [3.69, 3.69, -20.6, -13.9, -9.2], "optB88-vdW": [3.24, 3.24, -15.7, -9.9, -5.8], "RPBE": [1.85, 1.85, -0.9, 2.4, 4.6], "log10_prefactor": 18.6}], "SiCl4*": [{"step": "SiCl4* → SiCl4(g)", "rev-vdW-DF2": [0.42, 0.42, 11.8, 12.4, 12.8], "r²SCAN+rVV10": [0.52, 0.52, 10.7, 11.4, 11.9], "optB88-vdW": [0.51, 0.51, 10.8, 11.6, 12.1], "RPBE": [-0.4, 0.0, 13.0, 13.1, 13.1], "log10_prefactor": 16.0}, {"step": "SiCl4* → SiCl3* + Cl*", "note": "Its top is the highest of several saddles.", "rev-vdW-DF2": [-1.08, 0.64, 5.7, 6.9, 7.7], "r²SCAN+rVV10": [-1.01, 0.72, 4.8, 6.1, 7.1], "optB88-vdW": [-0.97, 0.72, 4.8, 6.1, 7.0], "RPBE": [-0.61, 1.11, 0.7, 2.7, 4.1], "bonds_at_the_saddle": "Si–Cl 2.15 Å", "log10_prefactor": 12.5}], "H2*": [{"step": "H2* → 2 H*", "rev-vdW-DF2": [-0.1, 0.09, 12.7, 12.8, 12.8], "r²SCAN+rVV10": [-0.07, 0.09, 12.7, 12.8, 12.8], "optB88-vdW": [-0.12, 0.12, 12.4, 12.5, 12.6], "RPBE": [-0.05, 0.1, 12.6, 12.7, 12.8], "bonds_at_the_saddle": "H–H 1.32 Å", "log10_prefactor": 13.6}, {"step": "H2* → H2(g)", "rev-vdW-DF2": [0.35, 0.35, 11.5, 12.1, 12.4], "r²SCAN+rVV10": [0.48, 0.48, 10.1, 10.9, 11.4], "optB88-vdW": [0.26, 0.26, 12.5, 12.8, 13.1], "RPBE": [0.13, 0.13, 13.0, 13.1, 13.1], "log10_prefactor": 15.1}], "CO*": [{"step": "CO* → CO(g)", "values": "as above"}, {"step": "CO* → C* + O*", "rev-vdW-DF2": [0.97, 2.82, -17.4, -12.3, -8.6], "r²SCAN+rVV10": [0.8, 2.87, -17.9, -12.6, -9.0], "optB88-vdW": [0.95, 2.78, -16.9, -11.9, -8.3], "RPBE": [1.68, 3.33, -22.9, -16.8, -12.5], "bonds_at_the_saddle": "C–O 1.84 Å", "log10_prefactor": 12.5}]}, "the_precursor_alone": {"about": "One dose and purge of the precursor on the clean face at 400 °C, in rev-vdW-DF2's simulation.", "gases_given_off_less_taken_up_per_nm2": {"CO(g)": 560000, "Ru(CO)4(g)": -140000, "Ru3(CO)12(g)": -1600}, "left_on_each_nm2": {}, "one_of_its_routes": "Ru(CO)4(g) → Ru(s) + 4 CO(g)", "steps": [{"step": "Ru(CO)4(g) → Ru(CO)4*", "rev-vdW-DF2": [-3.34, 0.0, 0.7, 2.8, 3.7], "r²SCAN+rVV10": [-3.69, 0.0, -1.1, 1.3, 2.9], "optB88-vdW": [-3.24, 0.0, 0.6, 2.7, 3.7], "RPBE": [-1.85, 0.0, 3.7, 3.7, 3.7]}, {"step": "Ru(CO)4* → Ru(CO)3* + CO*, with no saddle by assumption", "values": "as above"}, {"step": "Ru(CO)3* → Ru(CO)2* + CO*", "values": "as above"}, {"step": "Ru(CO)2* → Ru(CO)* + CO*", "values": "as above"}, {"step": "Ru(CO)* → Ru* + CO*", "values": "as above"}, {"step": "CO* → CO(g)", "times": "4", "values": "as above"}, {"step": "Ru* → Ru(s)", "values": "as above"}]}, "by_thermodynamics": {"about": "Each reactant's most favourable overall reaction by itself or with the film, whatever its rate, among the calculated solids and this network's gases, by rev-vdW-DF2's free energy at 300 °C.", "Ru3(CO)12": {"reaction": "6 RuSi(s) + Ru3(CO)12(g) → 6 SiO2(s) + 9 Ru(s) + 12 C(s)", "electronic energy, and free energy at 200, 300 and 400 °C with each gas at 1 bar, in eV": {"rev-vdW-DF2": [-27.59, -24.07, -23.39, -22.7], "r²SCAN+rVV10": [-29.82, -26.29, -25.62, -24.93], "optB88-vdW": [-29.48, -25.96, -25.29, -24.59], "RPBE": [-20.37, -16.85, -16.18, -15.48]}, "agreement": "The functionals agree on the sign at 300 °C, where they differ by up to 9.44 eV, or 42% of its mean size."}, "SiCl4": "none", "H2": "none"}, "decomposition_in_the_gas": {"method": "Single points in Gaussian bases in our DFT code, on PBE0-D3(BJ) structures, for the single steps that a search with the learned potential OrbMol-v2 found likeliest. Saddles have transition-state theory's rates, and bonds that break without one a ceiling, from rejoining at every collision. The rates are for 10 Pa of the vapour in 100 Pa of N2, and are forward ones alone, so less is lost where the products rejoin. Surfaces, chains and routes of several steps aren't counted, and can be far faster. Against 5 measured rates of silanes' and aluminium alkyls' eliminations at high pressure, the rates were off by a mean factor of 18.1 in ωB97M-V, 19.8 in PBE0-D3(BJ) and 86.0 in r²SCAN-D4. As free-energy barriers, in ωB97M-V, 8 differences between them of over 0.2 eV (0.68 on average) were 29% off, and 100% had the right sign. So ωB97M-V missed our pass mark (tenfold, with differences under 50% off and 85% right in sign). No transition metal's rate was checked, nor the slowing at low pressure. These rates aren't in the simulation.", "Ru3(CO)12": {"fastest_at_400_°C": "Ru(CO)4 → Ru(CO)3 + CO", "log10 of a ceiling on the calculated channels' forward rate per second at 200, 300 and 400 °C": {"ωB97M-V": [-1.8, 1.8, 3.9], "PBE0-D3(BJ)": [0.5, 3.7, 4.4], "r²SCAN-D4": [1.1, 4.1, 5.3], "ωB97M(2)": [-1.0, 2.4, 4.8]}, "notes_on_the_results": {"doubts": ["The splitting of Ru3(CO)12 isn't counted as decomposition. In ωB97M-V, under 0.1% of the formula units in 10 Pa are single Ru(CO)4 at 100 °C, and 94.7% at 400 °C. The total lacks their reactions with each other, and the oligomers' own channels, but for a neutral ligand's loss."]}}, "SiCl4": {"fastest_at_400_°C": "SiCl4 → SiCl3 + Cl", "log10 of a ceiling on the calculated channels' forward rate per second at 200, 300 and 400 °C": {"ωB97M-V": [-33.7, -25.2, -19.3], "PBE0-D3(BJ)": [-31.8, -23.6, -18.0], "r²SCAN-D4": [-31.6, -23.5, -17.9], "ωB97M(2)": [-33.3, -24.9, -19.1], "CCSD(T)": [-32.7, -24.4, -18.6]}}, "H2": {"fastest_at_400_°C": "H2 → 2 H", "log10 of a ceiling on the calculated channels' forward rate per second at 200, 300 and 400 °C": {"ωB97M-V": [-39.8, -31.6, -25.8], "PBE0-D3(BJ)": [-38.0, -30.1, -24.5], "r²SCAN-D4": [-39.4, -31.3, -25.6], "ωB97M(2)": [-39.8, -31.6, -25.8], "CCSD(T)": [-40.2, -31.9, -26.1]}}}}, "simulated_growth": {"about": "Simulated every 25 °C. Growth is the metal's atoms a nm² in the last cycle, and counts from 0.15. It's unlimited, as in chemical vapour deposition, if it's over 30 or if a dose of the precursor by itself still deposits over a quarter as much after 200 to 1,900 s of it, on the shared steps, which lack any traps or routes that this cycle's add. That deposit may then still be changing, by tenfold or more. What one reactant deposits otherwise is named at about that share, and etching is a net loss of the metal. Such rates assume an endless supply of gas. Self-limited growth needn't be saturated, since the cycle may clear the residues that stop a reactant by itself. A window is where growth is self-limited, the metal's share of the deposit is within 9 at.% of the film's, the precursor doesn't go on depositing with its residues, and no foreign solid is named. One is named only if it's favoured at the end of every dose (in unlimited growth, of the precursor's), among the elements and the incomplete set of compounds, nearly all binary, that were calculated. The face also has to hold over one atom a nm² of each of its foreign elements, even if only in whole ligands, so a solid may be favoured within a window too. Of several, the one that gains most for each of its atoms is named, though another may be more stable. All four functionals put every checked deposition from a halide, a carbonyl or RuO4 too far uphill, by about half of its enthalpy's mean size, so a lack of growth, or etching, may be false even where they agree.", "doubt": "Any metal from the precursor by itself grows at this compound face's rates, though it would soon cover the face, so such growth may be false. The precursor's carbon has no sink in the model's main runs, so any that stays shuts the face, and limits the growth by assumption. A lack of deposition by the precursor alone, or a window's upper end, is therefore no sign that it's stable. In the other limit, if its carbon can also become graphite with no barrier, which may be too easy, the precursor alone first goes on depositing at 100 °C in rev-vdW-DF2. Only bare C atoms and chains become graphite, so any other fragments can jam the face, and delay that by over 100 K.", "rev-vdW-DF2": {"outcomes": {"50 to 75 °C": "no growth of RuSi", "100 °C": "unlimited growth, off the film's composition, with solid SiO2 favoured", "125 to 250 °C": "unlimited growth, off the film's composition, with solid C favoured", "275 to 325 °C": "unlimited growth, off the film's composition", "350 to 550 °C": "unlimited growth, off the film's composition, with solid C favoured", "575 to 650 °C": "unlimited growth, off the film's composition"}, "°C": [100, 150, 200, 250, 300, 350, 400], "Ru in a cycle": [0.95, 20, 460, 6400, 57000, 190000, 140000], "Si in a cycle": [0.22, 1.0, 1.1, 1.1, 1.1, 1.1, 1.0], "Ru from the precursor alone, with no sink for its carbon": [0.4, 19, 460, 6400, 57000, 190000, 140000], "Ru from the precursor alone, if its residues can form solids, and its carbon graphite, with no barrier": [0.4, 19, 460, 6400, 57000, 190000, 140000], "C left in broken ligands by its first dose": [0, 0, 0, 0, 0, 0, 0], "at_75_°C_where_the_cycles_give_no_growth": {"left_on_each_nm2": {"Ru(CO)2*": 1.7, "SiCl3*": 1.6, "Ru(CO)3*": 1.5, "Cl*": 0.19}, "most_limiting_step": "CO* → CO(g), in the dose and purge of Ru3(CO)12. Its barrier on the bare face is 1.77 eV. Made ten times faster both ways, it raises the growth a few cycles later from 0.061 to 0.25, the most of 16 tried that pile up no residue. Over the last 20 of 200 more cycles the mean growth is 0.25 with that haste, and 0.061 without."}}, "r²SCAN+rVV10": {"outcomes": {"50 °C": "no growth of RuSi", "75 to 100 °C": "no growth of RuSi, with solid SiO2 favoured", "125 to 275 °C": "unlimited growth, off the film's composition, with solid C favoured", "300 to 350 °C": "unlimited growth, off the film's composition", "375 to 600 °C": "unlimited growth, off the film's composition, with solid C favoured", "625 to 650 °C": "unlimited growth, off the film's composition"}, "°C": [100, 150, 200, 250, 300, 350, 400], "Ru in a cycle": [0.14, 6.4, 110, 1700, 17000, 110000, 220000], "Si in a cycle": [0.032, 0.67, 1.4, 1.2, 1.1, 1.1, 1.1], "Ru from the precursor alone, with no sink for its carbon": [0.064, 4.5, 110, 1700, 17000, 110000, 220000], "Ru from the precursor alone, if its residues can form solids, and its carbon graphite, with no barrier": [0.064, 4.5, 110, 1700, 17000, 110000, 220000], "C left in broken ligands by its first dose": [0, 0, 0, 0, 0, 0, 0], "at_100_°C_where_the_cycles_give_no_growth": {"left_on_each_nm2": {"Ru(CO)2*": 3.0, "SiCl3*": 2.6, "Ru(CO)3*": 0.38, "CO*": 0.3}, "most_limiting_step": "CO* → CO(g), in the dose and purge of Ru3(CO)12. Its barrier on the bare face is 1.87 eV. Made ten times faster both ways, it raises the growth a few cycles later from 0.14 to 0.52, the most of 8 tried that pile up no residue. Over the last 20 of 200 more cycles the mean growth is 0.52 with that haste, and 0.14 without."}}, "optB88-vdW": {"outcomes": {"50 to 75 °C": "no growth of RuSi", "100 °C": "unlimited growth, off the film's composition, with solid SiO2 favoured", "125 to 225 °C": "unlimited growth, off the film's composition, with solid C favoured", "250 to 325 °C": "unlimited growth, off the film's composition", "350 to 525 °C": "unlimited growth, off the film's composition, with solid C favoured", "550 to 650 °C": "unlimited growth, off the film's composition"}, "°C": [100, 150, 200, 250, 300, 350, 400], "Ru in a cycle": [1.4, 29, 650, 8700, 74000, 200000, 140000], "Si in a cycle": [0.053, 0.97, 1.3, 1.5, 1.7, 1.8, 1.3], "Ru from the precursor alone, with no sink for its carbon": [0.65, 29, 650, 8700, 74000, 200000, 140000], "Ru from the precursor alone, if its residues can form solids, and its carbon graphite, with no barrier": [0.65, 29, 650, 8700, 74000, 200000, 140000], "C left in broken ligands by its first dose": [0, 0, 0, 0, 0, 0, 0], "at_75_°C_where_the_cycles_give_no_growth": {"left_on_each_nm2": {"SiCl3*": 2.7, "Ru(CO)2*": 2.4, "Ru(CO)3*": 0.93, "CO*": 0.18}, "most_limiting_step": "CO* → CO(g), in the dose and purge of Ru3(CO)12. Its barrier on the bare face is 1.72 eV. Made ten times faster both ways, it raises the growth a few cycles later from 0.1 to 0.45, the most of 7 tried that pile up no residue. Over the last 20 of 200 more cycles the mean growth is 0.45 with that haste, and 0.1 without."}}, "RPBE": {"outcomes": {"50 to 650 °C": "unlimited growth, off the film's composition"}, "°C": [100, 150, 200, 250, 300, 350, 400], "Ru in a cycle": [12, 330, 5500, 53000, 150000, 140000, 140000], "Si in a cycle": [0, 0, 0, 0, 0, 0, 0], "Ru from the precursor alone, with no sink for its carbon": [10, 330, 5500, 53000, 150000, 140000, 140000], "Ru from the precursor alone, if its residues can form solids, and its carbon graphite, with no barrier": [10, 330, 5500, 53000, 150000, 140000, 140000], "C left in broken ligands by its first dose": [0, 0, 0, 0, 0, 0, 0]}, "rev-vdW-DF2, if every adsorbate crowds every other": {"50 to 75 °C": "no growth of RuSi", "100 to 125 °C": "unlimited growth, off the film's composition, with solid SiO2 favoured", "150 to 225 °C": "unlimited growth, off the film's composition, with solid C favoured", "250 to 325 °C": "unlimited growth, off the film's composition", "350 to 550 °C": "unlimited growth, off the film's composition, with solid C favoured", "575 to 650 °C": "unlimited growth, off the film's composition"}, "rev-vdW-DF2, if a metal atom can join or leave the film with one halogen, as at a kink": {"50 to 75 °C": "no growth of RuSi", "100 °C": "unlimited growth, off the film's composition, with solid SiO2 favoured", "125 to 250 °C": "unlimited growth, off the film's composition, with solid C favoured", "275 to 325 °C": "unlimited growth, off the film's composition", "350 to 550 °C": "unlimited growth, off the film's composition, with solid C favoured", "575 to 650 °C": "unlimited growth, off the film's composition"}}, "one_simulated_cycle": {"about": "Cycle 100 of rev-vdW-DF2's simulation at 100 °C, on each nm². Only the largest amounts are given.", "doses": [{"dose": "Ru3(CO)12", "gases_given_off_less_taken_up": {"CO(g)": 3.7, "Ru3(CO)12(g)": -0.32}, "left_after_its_purge": {"Ru(CO)2*": 2.2, "Ru(CO)3*": 0.99, "SiCl3*": 0.79, "CO*": 0.38, "Cl*": 0.34}, "change_in_solids": {"Ru(s)": 0.26, "RuSi(s)": -0.034}}, {"dose": "SiCl4", "gases_given_off_less_taken_up": {"SiCl4(g)": -0.22, "CO(g)": 0.05}, "left_after_its_purge": {"Ru(CO)2*": 1.7, "Ru(CO)3*": 1.1, "CO*": 1.1, "SiCl3*": 0.99, "Cl*": 0.6}, "change_in_solids": {"Ru(s)": 0.39}}, {"dose": "H2", "gases_given_off_less_taken_up": {"HCl(g)": 0.88, "H2(g)": -0.44, "CO(g)": 0.057}, "left_after_its_purge": {"CO*": 1.5, "Ru(CO)2*": 1.4, "Ru(CO)3*": 1.1, "SiCl3*": 0.8, "Cl*": 0.29}, "change_in_solids": {"RuSi(s)": 0.13, "Ru(s)": 0.047}}]}, "simulated_window_up_to_400_°C": {"rev-vdW-DF2": "none", "r²SCAN+rVV10": "none", "optB88-vdW": "none", "RPBE": "none", "agreement": "No functional has one.", "rev-vdW-DF2, if every adsorbate crowds every other": "none", "rev-vdW-DF2, if a metal atom can join or leave the film with one halogen, as at a kink": "none"}}